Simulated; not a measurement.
{"formula": "CdZn3Te4", "space_group": "P-43m", "property": "point defect", "of": {"defect": "Al on Zn's site"}, "method": {"name": "DD-RSH-CAM supercell at one k-point, with the atoms held where r²SCAN+rVV10 left them after a search in PBEsol, and corrected for its size", "program": "VASP 6.6.1, with our DFT code for the band gap and the permittivities, and pydefect 0.10.1 for the correction", "known_error": "Seventeen donors' levels were 0.19 eV from measured ones on average, but the six deeper than 0.1 eV were 0.4 off and the worst 1.7."}, "notes": ["Charges from +1 to −3 were calculated, in a supercell of 48 atoms whose images lie 10.7 Å apart. There, at one mean-value k-point, away from Γ, VASP relaxed 15 defect structures with PBEsol, and then, with r²SCAN+rVV10, the best at each charge that the defect held. A relaxation stops, often at its first step in the second functional, once it is predicted to gain under 4 meV more in the first or 8 meV in the second, and that gain is counted. One that runs out of steps may have up to 50 meV left. The size correction (after Kumagai and Oba) uses a static permittivity of 10.5.", "Only the nearest neighbours are listed, so longer bonds may be left out.", "The remaining notes are on the crystal's structure and ground state.", "The gap in r²SCAN+rVV10 is typically 20 to 30% too narrow, by our tests.", "With spin–orbit coupling a gap in r²SCAN+rVV10 is usually too narrow, so it needn't be nearer the real one than the gap without."], "caution": "Some of these results are doubtful; see the notes after them.", "structure": {"cell": {"a": 6.192}, "sites": [["Cd", "1a", 0, 0, 0], ["Zn", "3c", 0, 0.5, 0.5], ["Te", "4e", 0.2598, 0.2598, 0.2598]], "relaxed_in": "r²SCAN+rVV10", "starting_structure": "an ordered model of a disordered alloy, made by putting other elements into a structure from the Materials Project or the Crystallography Open Database and relaxing it with the learned potential PET-OMat"}, "values": {"host_band_gap_eV": 2.5, "stable_charges": [1, -1], "further_charges_may_be_stable": true, "transition_levels": [{"charges": "+1/-1", "above_valence_band_eV": 2.47, "below_conduction_band_eV": 0.03}]}, "ground_state": {"method": "r²SCAN+rVV10", "program": "our DFT code", "energy_above_hull_meV_per_atom": 11, "magnetic_order": "none"}, "notes_on_the_results": {"notes": ["VASP then ran DD-RSH-CAM on five of the defect's structures and on the perfect cell, with the atoms held. Those are the states that were stable in r²SCAN or might become so, and the hybrid hasn't tested any other charge. The valence-band top is the perfect cell's highest level, moved by r²SCAN's step from its k-point to the true top, and the gap of 2.5 eV is DD-RSH-CAM's by our DFT code. These values leave out spin–orbit coupling, which narrows the ground state's gap by 0.27 eV. DD-RSH-CAM's share of exact exchange falls from 100% at short range to 13% at long range, which is the inverse of the crystal's electronic permittivity, and is half way between at 0.4 Å.", "As the Fermi level rises through the gap, the defect's charge goes from +1 to −1. (+1/−1) lies 2.47 eV above the valence-band top and 0.03 eV below the conduction-band bottom. It takes more than one electron at once, but there the charge 0 lies 0.01 eV higher by a hydrogen-like estimate, so near that a negative U isn't shown.", "Counting from the valence-band top, the study from r²SCAN+rVV10's energies, in HSE06's gap of 2.0 eV, has (+1/0) shallow, about 0.016 eV from the conduction-band bottom by a hydrogen-like model.", "At a charge of +1, it has 4 Te at 2.66 Å, where Zn had 4 Te at 2.65 Å. At a charge of −1, it has 3 Te at 2.79 to 2.89 Å, 2 Zn at 2.98 to 3.08 Å and 1 Cd at 3.01 Å, where Zn had 4 Te at 2.65 Å, and lies 1.9 Å off the site.", "A charge of 0 came out stable in r²SCAN, and here its energy is only an estimate, so the level that skips it may be false.", "The level (+1/−1) lies so near the conduction-band bottom that the charge −1 may not be stable."]}, "run_times": {"this_property": ["Our DFT code, r²SCAN DFPT permittivity and Born charges with their ground state (8 atoms, 54 k-points, 6×6×6 k-mesh for the density and further k-points of its own for the field's response): 38 s on 4 vCPUs (AMD EPYC).", "Our DFT code, RPA@r²SCAN dielectric matrix at one q-point with its ground state (8 atoms, 4 k-points, 990 empty bands, 150 eV screening cutoff): 32 s on 16 vCPUs (Intel Xeon).", "Our DFT code, DD-RSH-CAM single point (8 atoms, 54 k-points): 20 s on 16 vCPUs (Intel Xeon 6975P-C).", "Our DFT code, DD-RSH-CAM's screened stand-in single point with band energies (8 atoms, 54 k-points, bands at 1 k-point): 28 s on 16 vCPUs (AMD EPYC).", "Our DFT code, r²SCAN single point, 2 runs (8 atoms): 6 s (54 k-points) and 10 s (256 k-points) on 4 vCPUs (AMD EPYC).", "Our DFT code, r²SCAN single point with band energies, 3 runs (8 atoms): from 6 s (5×5×5 k-mesh, bands at 4 k-points) to 10 s (54 k-points, bands at 19 k-points) on 4 vCPUs (AMD EPYC), summing to 25 s.", "Our DFT code, HSE06 single point with band energies (8 atoms, 54 k-points, bands at 1 k-point): 18 s on 16 vCPUs (AMD EPYC).", "Our DFT code, r²SCAN DFPT Γ-point phonons, permittivity and Born charges with their ground state (8 atoms, 54 k-points, 6×6×6 k-mesh for the density and further k-points of its own for the field's response): 75 s on 4 vCPUs (AMD EPYC).", "pydefect, finite-size charge corrections, 25 runs: 2 s each on 4 vCPUs, summing to 50 s.", "Its runs, timed or not, include those on the perfect crystal, and the semilocal search for the defect's structures."]}}